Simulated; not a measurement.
{"formula": "EuB3O6", "space_group": "C2/c", "property": "relaxed structure and formation energy", "method": {"name": "r²SCAN", "program": "dft", "known_error": "On oxides and halides in our tests, it missed measured formation enthalpies by 0.07 eV per atom and volumes by 1% on average. Its competing phases and elements may have used one too. Put on one zero, their energies agreed within 0.13 meV per atom in nine of ten, but about one magnetic run in fifty ended in another state."}, "notes": ["A learned potential took the relaxation's first steps, and DFT finished it. No distortion of lower symmetry was looked for, except any that an order of spins or orbitals brings, so the crystal may be unstable against one.", "The hull is built from a list of measured and predicted phases of these elements, in the same method. Most of those were relaxed by a learned potential and then loosely by DFT, which in a few left the potential's cell as it was.", "A label such as B1 counts that element's sites, in the structure's order.", "r²SCAN puts Eu's filled 4f levels too high, which narrows the gap of a compound of divalent Eu or closes it, and its volume can be 5% too small. It also binds trivalent Eu too weakly, by about 0.6 eV for each Eu atom beyond its usual error, in our test against measurement.", "Beside the open 4f shell of trivalent Ce, Eu or Yb, the gap in r²SCAN usually opens at the 4f levels, and was 4 to 8 times too narrow in our tests on five oxides.", "r²SCAN can choose the wrong magnetic order, or give one to a crystal that really has none."], "caution": "Some of these results are doubtful; see the notes after them.", "values": {"formation_energy_eV_per_atom": -2.787, "energy_above_hull_meV_per_atom": 19, "cohesive_energy_eV_per_atom": 6.57, "band_gap_eV": 0.05, "gap_is_direct": true, "least_direct_gap_eV": 0.05, "density_g_per_cm3": 4.64, "volume_Å3_per_atom": 10.03, "magnetic_order": "ferromagnetic", "kind_of_order_is_decided_in_this_method": false, "net_moment_μB_per_formula_unit": 6.0, "dimensions_of_bonding": 3, "is_polar": false, "nearest_neighbours_Å": {"B–O": 1.33, "Eu–O": 2.35}, "neighbours": {"Eu": "10 O (8 at 2.35 to 2.51 and 2 at 2.99 Å)", "B1": "4 O (2 at 1.45 and 2 at 1.47 Å)", "B2": "3 O (1 at 1.33, 1 at 1.38 and 1 at 1.40 Å)", "O1": "2 B at 1.38 and 1.45 Å (133° apart) and 1 Eu at 2.49 Å", "O2": "2 B at 1.40 and 1.47 Å (125° apart) and 2 Eu at 2.51 and 2.99 Å", "O3": "1 B at 1.33 Å and 2 Eu at 2.35 and 2.47 Å"}, "shortest_distances_of_other_pairs_Å": {"Eu–B": 3.14, "Eu–Eu": 3.97}, "lowest_mixture_of_other_formulas": [{"formula": "Eu3B8O16", "space_group": "P-1", "share_of_atoms": 0.771, "formation_energy_eV_per_atom": -2.88, "structure_is_by_analogy": true}, {"formula": "EuB5O9", "space_group": "P2_1/c", "share_of_atoms": 0.214, "formation_energy_eV_per_atom": -2.725, "structure_is_by_analogy": true}, {"formula": "O2", "space_group": "C2/m", "share_of_atoms": 0.014, "formation_energy_eV_per_atom": -0.028, "structure_is_from": "the Materials Project"}], "energy_above_that_mixture_meV_per_atom": 19}, "measured": ["Measured at an unlisted temperature: a = 9.726 Å, b = 8.033 Å, c = 6.283 Å and β = 126.44° (Goriounova et al., Acta Crystallographica E, 2004; COD 2204580). The relaxed volume is 1.6% larger. In the measured cell, the relaxed fractional coordinates put every atom within 0.11 Å of its measured place.", "Measured: volume 9.87 Å³/atom (293 K, diffraction)."], "structure": {"cell": {"a": 9.807, "b": 8.146, "c": 6.275, "beta": 126.86}, "sites": [["Eu", "4e", 0, 0.2147, 0.25], ["B", "4e", 0, 0.7717, 0.25], ["B", "8f", 0.2326, 0.4339, 0.0935], ["O", "8f", 0.1005, 0.323, 0.9946], ["O", "8f", 0.1027, 0.1219, 0.7062], ["O", "8f", 0.2146, 0.4102, 0.5159]], "relaxed_in": "r²SCAN", "before_relaxation": {"source": "a measured one from the Crystallography Open Database", "space_group": "C2/c", "cell": {"a": 9.726, "b": 8.033, "c": 6.283, "beta": 126.44}, "sites": [["Eu", "4e", 0, 0.2016, 0.25], ["B", "4e", 0, 0.7798, 0.25], ["B", "8f", 0.2257, 0.4352, 0.0869], ["O", "8f", 0.1011, 0.3138, 0.9954], ["O", "8f", 0.1044, 0.1119, 0.7073], ["O", "8f", 0.2023, 0.4094, 0.5034]]}}, "notes_on_the_results": {"notes": ["The lowest orders that were compared lie within 1 meV per magnetic atom of each other, so in this method the crystal would order only below about 10 K, if at all, unless other pairs of spins couple more strongly.", "In a separate calculation of its elastic constants at 0 K, a strain lowered the structure's energy, so it came out mechanically unstable. These values are for it undistorted.", "The formation energy is relative to distorted bcc Eu (antiferromagnetic in r²SCAN), α-rhombohedral B and O₂ molecules.", "Another structure of this formula, one built by analogy in space group Pbcn, lies 4 meV per atom below the crystal, which counts as a tie, and has nearly the same volume.", "The relaxed crystal is itself among the listed phases, one from the Materials Project, and the Materials Project or the COD lists a sample in its space group.", "Its Eu has a moment of about 6 μB, which marks it as trivalent, or nearly so. The real trivalent ion has no moment in its ground state, since its orbital moment, which is left out here, cancels its spin. r²SCAN also puts its one empty majority-spin 4f level at or just above the Fermi level, which closes any real gap or makes it far too narrow.", "The magnetic order is undecided, since the lowest states are too close to rank with confidence.", "The band gap is direct, at the zone-boundary point k = (0, 1, 0). Both edges of the gap belong to the majority spin. Here k is in the reciprocal axes of the conventional cell."]}, "run_times": {"relaxation_and_ground_state": ["r²SCAN single point (20 atoms, 48 k-points, spin-polarised): 19 s on 4 vCPUs (AMD EPYC).", "r²SCAN single point, 15 runs (spin-polarised): from 8 s (20 atoms, 150 k-points, light settings) to 34 s (20 atoms, 448 k-points) on 16 vCPUs (AMD EPYC), summing to 4.8 min.", "r²SCAN relaxation (20 atoms, 6×6×6 k-mesh, spin-polarised, 9 steps): 42 s on 16 vCPUs (AMD EPYC).", "r²SCAN single point with band energies, 2 runs (20 atoms, 448 k-points, spin-polarised): 35 s (bands at 16 k-points) and 46 s (bands at 329 k-points) on 16 vCPUs (AMD EPYC).", "Together these used 1.9 vCPU-hours."]}}